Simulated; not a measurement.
{"formula": "Cu(O2)F", "space_group": "Pmn2_1", "property": "magnetic ground state among collinear orders", "method": {"name": "r²SCAN", "program": "dft", "known_error": "On insulators without a U in our tests, it told rightly whether a magnet has a net moment or is an antiferromagnet in 124 of 135, missed measured ordered moments by 0.4 μB on average, and gave an order to 9 of 22 that really have none. Its competing phases and elements may have used any of our builds. Put on one zero, their energies agreed within 0.13 meV per atom in nine of ten, but about one magnetic run in fifty ended in another state."}, "notes": ["The moments are spins alone, and a site's is that within a sphere whose radius is about 0.4 of its atom's shortest bond.", "A label such as O1 counts that element's sites, in the structure's order."], "caution": "Some of these results are doubtful; see the notes after them.", "structure": {"cell": {"a": 3.094, "b": 5.77, "c": 4.612}, "sites": [["Cu", "2a", 0, 0.206, 0], ["O", "2a", 0, 0.3977, 0.3384], ["O", "2a", 0, 0.622, 0.3078], ["F", "2a", 0, 0.9854, 0.6762]], "relaxed_in": "r²SCAN", "starting_structure": "a calculated one from the Alexandria database"}, "values": {"magnetic_order": "antiferromagnetic", "kind_of_order_is_decided_in_this_method": true, "net_moment_μB_per_formula_unit": 0.0, "site_moments_μB": {"Cu": [0.51, -0.51], "O1": [0.15, -0.15], "O2": [0.27, -0.27]}, "list_of_orders": [{"order": "the ground state's order (spins opposed in none of the Cu–Cu pairs at 3.09 Å, all at 3.65 Å, all at 4.38 Å and none at 4.61 Å)", "energy_meV_per_magnetic_atom": -57}, {"order": "spins opposed in none of the Cu–Cu pairs at 3.09 Å, none at 3.65 Å, all at 4.38 Å and none at 4.61 Å", "energy_meV_per_magnetic_atom": -53}, {"order": "spins opposed in all of the Cu–Cu pairs at 3.09 Å, half at 3.65 Å, half at 4.38 Å and none at 4.61 Å", "energy_meV_per_magnetic_atom": -9.6}, {"order": "spins opposed in none of the Cu–Cu pairs at 3.09 Å, all at 3.65 Å, none at 4.38 Å and none at 4.61 Å (0.2 μB on Cu)", "energy_meV_per_magnetic_atom": -3.4}, {"order": "parallel spins (0.1 μB on Cu)", "energy_meV_per_magnetic_atom": 0}]}, "ground_state": {"method": "r²SCAN", "program": "dft", "energy_above_hull_meV_per_atom": 138}, "notes_on_the_results": {"notes": ["By their coarse meshes of k-points, the list's energies can be several meV off.", "Spins are parallel out to 3.09 Å, and opposed in all of the Cu–Cu pairs at 3.65 Å and in all at 4.38 Å. The spins form alternating (010) layers, 2.4 to 3.4 Å apart.", "This is the lowest state found from 19 collinear starts. The list's distances and energies, per Cu, are from rougher runs with fewer k-points, on one structure close to the final one. With the two compared states relaxed and with the full k-points, this state lies 50 meV per Cu below the state without moments. The list leaves out further states, from −0.6 up.", "Without a U, the gap in r²SCAN of a compound with moments on an open d shell can be several times too narrow."]}}